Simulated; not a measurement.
{"material": "amorphous P₀.₈Hf₀.₂O₂.₄ on InSb", "family": "amorphous insulators on silicon, germanium and other cubic channels", "design": {"channel": "InSb", "host": "P", "guest": "Hf", "share": 0.2, "nitrogen": 0}, "what": "band alignment of amorphous P₀.₈Hf₀.₂O₂.₄ and InSb(001), as the mean of 10 stacks", "method": "A stack is periodic, with two abrupt interfaces on InSb(001), and has no native oxide, interlayer, hydrogen or fixed charge. Both of the channel's faces end in In. The insulator has just enough extra anions to take the electrons of the faces' cut bonds. The insulator was melted and quenched between the faces by the learned potential PET-MAD, with every mass set to 25 u, under restraints that keep the channel whole, its back bonds free of anions, the anions apart and the film unpolarised. Then r²SCAN relaxed it for up to about eight steps at one k-point, with the channel's inner planes held, and lined up the two sides by the potentials at their atoms. The insulator's edges are medians over 6 cells of the glass alone, which PET-MAD quenched and r²SCAN relaxed. They are from PBE0 with 1/ε∞ of exact exchange, in one snapshot of PET-MAD's zero-point and 300 K vibrations. The channel's edges are HSE06's at r²SCAN's lattice, with the valence edge raised as spin–orbit coupling raises r²SCAN's. The code is our DFT code, but for the channel's lattice and spin–orbit shift and the glass's ε∞, which are VASP's. The optical permittivity is from r²SCAN in VASP.", "check_against_measurements": {"summary": "This method failed its check, against internal photoemission from one group on 12 channels and photoemission from seven groups on silicon. Between channels, a change in the insulator's conduction edge over the channel's valence edge was 0.68 eV off (root mean square), where 0.5 was allowed and predicting no change gives 0.70. A change of insulator was 0.69 eV off for electrons, against 0.64, and 0.87 for holes, against 0.92. Without silica, both were about twice as far off as predicting no change. Against internal photoemission, the conduction edges of insulators other than silica lay 0.5 eV too low on silicon, on average, and 0.5 eV too high on germanium. Barriers for holes were 0.7 eV too high on average, and Al₂O₃'s and HfO₂'s on silicon 0.9 to 2.3 eV too high. Nine of the alloy channels weren't compared, SiGe among them. The channel's gap, which the barrier for electrons subtracts, is unchecked, as are the density, the permittivity and the bonds.", "properties": {}}, "caveats": ["The potential feels no long-range field, and it sets where the ions near the interface end up, and so the interface's dipole. Melting eight pairs again in r²SCAN moved their mean barriers by up to 0.7 eV, and the standard errors leave that out.", "A stack has a gap if r²SCAN gives it over 0.3 eV at its one k-point. The others are averaged in, and the mean is unsound if they are the majority.", "By our own rule, a cell is partly crystallised if its cations' strongest Bragg peak is over half a perfect crystal's. Glassy ones have 0.15 to 0.4 of it, and some lie between.", "The hybrid's gaps of these glasses can miss those of real films by about 2 eV either way. Silica's is 9.9 eV against a measured 8.9 (Afanas'ev and Stesmans, 2000)."], "caution": "Some of these results are doubtful; see the notes after them.", "percent_of_stacks_with_a_gap": 0.0, "channel_gap_ev": 0.017, "values": {"electron_barrier_ev": null, "hole_barrier_ev": null, "insulator_gap_ev": 9.094, "density_g_cm3": 2.77, "optical_permittivity": 2.168}, "standard_errors_of_sampling": {"electron_barrier_ev": 0.182, "hole_barrier_ev": 0.19, "insulator_gap_ev": 0.094, "density_g_cm3": 0.07, "optical_permittivity": 0.04}, "standard_deviation_between_stacks_ev": 0.553, "with_the_glass_edges_from": {"r2scan": {"electron_barrier_ev": null, "hole_barrier_ev": null}, "hse06": {"electron_barrier_ev": null, "hole_barrier_ev": null}, "dielectric_dependent_pbe0_at_rest": {"electron_barrier_ev": null, "hole_barrier_ev": null}}, "partly_crystallised_but_counted_with_the_rest": {"stacks": "0 of 10", "cells_of_the_glass": "0 of 6"}, "definitions": "The barrier for holes is the channel's valence edge less the insulator's, and that for electrons is the insulator's conduction edge less the channel's. By our own rule, the glass's valence edge passes over one filled level for every 20 anions, which in oxides usually puts it 0.2 to 0.7 eV under the highest, and with nitrogen can put it further. Its conduction edge passes over up to as many empty levels that are spread over fewer than ten atoms.", "notes_on_the_results": {"caveats": ["The channel has next to no gap in this calculation, and any that the real one has would lower the barrier for electrons."], "why_null": "Most of this design's stacks have no gap, so charge can cross their interfaces and pin the line-up. The mean barriers are left null, as are those of each stack with no gap."}, "run_times": ["r²SCAN and HSE06 on the channel's crystal in our DFT code (8 atoms): 59 s on 16 vCPUs (AMD EPYC).", "melt, quench and vibrations of the glass with PET-MAD, 6 runs (102 atoms): 901 to 1,815 s each on 4 vCPUs (AMD EPYC, Intel Xeon).", "r²SCAN relaxation of the glass in our DFT code, 6 runs (102 atoms): 179 to 1,545 s each on 16 vCPUs (AMD EPYC, Intel Xeon).", "levels of the glass in our DFT code, once with HSE06 and twice with dielectric-dependent PBE0, 6 runs (102 atoms): 426 to 597 s each on 16 vCPUs (Intel Xeon).", "melt and quench of the insulator on the channel with PET-MAD, 10 runs (287 atoms): 837 to 1,986 s each on 16 vCPUs (AMD EPYC, Intel Xeon).", "r²SCAN relaxation of the stack in our DFT code, 10 runs (287 atoms): 647 to 1,644 s each on 16 vCPUs (AMD EPYC, Intel Xeon)."]}